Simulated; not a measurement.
{"formula": "Zr3Co8Al", "space_group": "P3m1", "property": "Bader charges", "method": {"name": "r²SCAN, with Bader's analysis of the density", "program": "our DFT code", "known_error": "In our tests on over 100 crystals, our DFT code's and VASP's mean charges of an element differed by 0.01 e in the median, and by about 0.3 e at most, in perchlorates, where our DFT code's match a calculation with all the electrons."}, "notes": ["Sites are numbered by element in the order of the structure's list, and are given only where an element's atoms differ by 0.05 e or more.", "A Bader charge is not an oxidation state: in a salt it's usually smaller, and in an alloy it also counts how the atoms share the space.", "Our own script averages the atoms' charges, and gives any maximum of the density on a bond between two like atoms of a non-metal or metalloid to those atoms.", "Electrons between the atoms, as in an electride, count as an atom's unless the density has a maximum there.", "The remaining notes are on the crystal's structure and ground state.", "r²SCAN puts the magnetic metals Cr, Fe and Co too low in energy beside many of their compounds, so one that has been made can seem unstable, most of all where that element is among its competing phases.", "r²SCAN can give a metal moments that are too large, or that the real one lacks, and can choose the wrong order."], "caution": "The crystal's structure or ground state is in some doubt; see the notes after the results.", "values": {"mean_charges_e": {"Zr": 1.44, "Co": -0.64, "Al": 0.82}, "charges_of_unlike_sites_e": {"Zr1": 1.49, "Zr2": 1.42, "Zr3": 1.42, "Co1": -0.72, "Co2": -0.66, "Co3": -0.64, "Co4": -0.62}, "mean_basin_volumes_Å3": {"Zr": 13.5, "Co": 13.8, "Al": 11.4}}, "structure": {"cell": {"a": 4.809, "c": 8.113}, "sites": [["Zr", "1a", 0, 0, 0], ["Zr", "1a", 0, 0, 0.3802], ["Zr", "1b", "1/3", "2/3", 0.5253], ["Co", "1c", "2/3", "1/3", 0.4404], ["Co", "1c", "2/3", "1/3", 0.9409], ["Co", "3d", 0.4981, 0.5019, 0.1896], ["Co", "3d", 0.8352, 0.1648, 0.6981], ["Al", "1b", "1/3", "2/3", 0.8861]], "relaxed_in": "r²SCAN", "starting_structure": "a guess, made by putting other elements into another crystal's structure, and relaxing or resizing it with learned potentials"}, "ground_state": {"method": "r²SCAN", "program": "our DFT code", "energy_above_hull_meV_per_atom": 76, "magnetic_order": "antiferromagnetic", "kind_of_order_is_decided_in_this_method": false}, "notes_on_the_results": {"notes": ["The remaining notes are on the crystal's structure and ground state.", "Another structure of this formula, one from the Materials Project in space group R3m, lies 11 meV per atom below the crystal.", "The magnetic order is undecided, since the lowest states are too close to rank with confidence."]}, "run_times": {"this_property": ["Our DFT code, r²SCAN single point with Bader charges (24 atoms, 400 k-points, spin-polarised): 3.1 min on 16 vCPUs (Intel Xeon)."]}}